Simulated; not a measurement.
{"formula": "Tm2ZnS4", "space_group": "Pnma", "property": "relaxed structure and ground state", "method": {"name": "PBE", "program": "our DFT code", "in_general": "The crystal is relaxed with density functional theory in our DFT code, a plane-wave PAW code, using PBE, a GGA functional, with spin. DFT starts from a learned potential's guess (PET-MAD or PET-OMat) where that lies near the starting structure, and from the starting structure too where the guess goes far. A few collinear magnetic orders are tried wherever a moment survives, and the relaxation keeps the starting symmetry unless such an order lowers it. All this is at 0 K, for perfectly ordered crystals, without zero-point energy, spin–orbit coupling, a Hubbard U or long-range dispersion forces.", "caveats": ["Tm's empty 4f level may really lie below the conduction band, and narrow the gap.", "Holding 4f in the core can leave false steps in formation energy against La and Lu, which keep it in the valence. We haven't measured them in PBE. A frozen 4f shell overstates the lanthanides' contraction. In our r²SCAN tests against measured cells, insulators' volumes were typically 2% too large with Pr or Nd and 1 to 2% too small with Dy to Tm, against 0.5% too large with Y, La or Lu.", "Our PAW files hold the 4f electrons of Tm in the core, as those of a trivalent ion, so its 4f moments and levels are left out unless a method treats that shell by name."]}, "notes": ["Tm is calculated as trivalent, with its 4f electrons held in the core, so their moment and levels are left out. Its PAW file is pslibrary's, regenerated by Quantum ESPRESSO 7.5's atomic code with an added f projector that was set by agreement with VASP.", "Holding 4f in the core can leave false steps in formation energy against La and Lu, which keep it in the valence. We haven't measured them in PBE. A frozen 4f shell overstates the lanthanides' contraction. In our r²SCAN tests against measured cells, insulators' volumes were typically 2% too large with Pr or Nd and 1 to 2% too small with Dy to Tm, against 0.5% too large with Y, La or Lu. Tm's empty 4f level may really lie below the conduction band, and narrow the gap."], "values": {"volume_Å3_per_atom": 23.44, "density_g_per_cm3": 5.38, "formation_energy_eV_per_atom": -1.717, "band_gap_eV": 2.39, "least_direct_gap_eV": 2.39, "magnetic_order_without_4f_moments": "none"}, "structure": {"cell": {"a": 13.389, "b": 7.794, "c": 6.289}, "sites": [["Tm", "4a", 0, 0, 0], ["Tm", "4c", 0.2348, 0.25, 0.4971], ["Zn", "4c", 0.4084, 0.25, 0.9119], ["S", "4c", 0.0709, 0.25, 0.7452], ["S", "4c", 0.4097, 0.25, 0.2774], ["S", "8d", 0.1683, 0.5119, 0.2429]], "relaxed_in": "PBE", "starting_structure": "a measured one from the Crystallography Open Database", "before_relaxation": {"space_group": "Pnma", "cell": {"a": 13.308, "b": 7.769, "c": 6.285}, "sites": [["Tm", "4a", 0, 0, 0], ["Tm", "4c", 0.2335, 0.25, 0.4944], ["Zn", "4c", 0.4074, 0.25, 0.9141], ["S", "4c", 0.0703, 0.25, 0.745], ["S", "4c", 0.41, 0.25, 0.279], ["S", "8d", 0.1682, 0.5129, 0.2421]]}}, "measured": ["Measured at an unlisted temperature: a = 13.308 Å, b = 7.769 Å and c = 6.285 Å (Lemoine et al., Acta Crystallographica C, 1990; COD 9007748). The relaxed volume is 1.0% larger. In the measured cell, the relaxed fractional coordinates put every atom within 0.03 Å of its measured place."], "notes_on_the_results": {"notes": ["Relaxed Tm₂ZnS₄: space group Pnma, 28 atoms in the primitive cell, 23.44 Å³ per atom, 5.38 g/cm³", "Neighbours: Tm1 has 6 S (2 at 2.69, 2 at 2.70 and 2 at 2.72 Å) [TmS₆ octahedron, angles 84 to 96°]. Tm2 has 6 S (1 at 2.69, 1 at 2.72 and 4 at 2.74 Å) [TmS₆ octahedron, angles 83 to 96°]. Zn has 4 S (1 at 2.30, 2 at 2.37 and 1 at 2.39 Å) [ZnS₄ tetrahedron, angles 102 to 117°]. S1 has 1 Zn at 2.39 Å and 3 Tm (1 at 2.69 and 2 at 2.70 Å). S2 has 1 Zn at 2.30 Å and 3 Tm (2 at 2.69 and 1 at 2.72 Å). S3 has 1 Zn at 2.37 Å and 3 Tm (1 at 2.72 and 2 at 2.74 Å). The shortest Tm–Zn distance is 3.47 Å and Tm–Tm 3.90 Å.", "Formation energy: −1.717 eV per atom, from hcp Tm (space group P6_3/mmc), hcp Zn (space group P6_3/mmc) and orthorhombic S₈ (space group Fddd).", "Magnetism: no moments survive from a start with parallel spins. Tm's 4f moment is left out, since its 4f electrons are held in the core.", "Band gap (PBE): 2.39 eV, direct, at Γ."]}, "run_times": {"this_calculation": ["The learned potential PET-OMat, first guess at the structure, which DFT may not use (28 atoms): 7 s on 4 vCPUs (Intel Xeon).", "Our DFT code, PBE single point, 2 runs (28 atoms): 41 s (72 k-points) and 60 s (18 k-points, spin-polarised) on 4 vCPUs (Intel Xeon).", "Our DFT code, PBE relaxation (28 atoms, 18 k-points, 8 steps): 51 s on 16 vCPUs (AMD EPYC).", "Our DFT code, PBE single point with band energies (28 atoms, 18 k-points, bands at 36 k-points): 15 s on 16 vCPUs (AMD EPYC).", "Our DFT code, PBE single point with band energies (28 atoms, 18 k-points, bands at 4 k-points): 33 s on 4 vCPUs (Intel Xeon).", "Together these used 27 vCPU-minutes."]}}